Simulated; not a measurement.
{"formula": "C25H24AgN8O3P", "space_group": "P1", "property": "band gap under pressure", "method": {"name": "r²SCAN+rVV10, from cells of slightly less and more volume with the shape and atoms relaxed, at 0 K", "program": "dft", "known_error": "In our tests of r²SCAN on nine mostly stiff crystals without moments, the gap's dE/d ln V was on average 1.0 eV from the measured one and its dE/dP 7 meV per GPa, though a soft crystal's error per GPa can be many times that."}, "notes": ["Its molecules, chains or layers are only weakly bound to one another, so the modulus, and any slope per GPa, is rough.", "The remaining notes are on the crystal's structure and ground state.", "r²SCAN+rVV10 puts Cu's and Ag's filled d levels too high, so such a compound's gap is typically 0.6 to 1.1 eV too narrow, and can close."], "caution": "Some of these results are doubtful; see the notes after them.", "structure": {"cell": {"a": 8.112, "b": 8.931, "c": 10.357, "alpha": 75.56, "beta": 67.96, "gamma": 66.97}, "sites": [["Ag", "1a", -0.0044, -0.0025, -0.0022], ["C", "1a", 0.0219, 0.7879, 0.4612], ["C", "1a", 0.036, 0.1905, 0.3606], ["C", "1a", 0.0507, 0.3324, 0.3808], ["C", "1a", 0.0782, 0.8417, 0.3175], ["C", "1a", 0.1398, 0.6488, 0.5181], ["C", "1a", 0.1786, 0.634, 0.8676], ["C", "1a", 0.255, 0.755, 0.2325], ["C", "1a", 0.315, 0.5624, 0.4326], ["C", "1a", 0.3586, 0.1437, 0.9766], ["C", "1a", 0.3474, 0.0055, 0.5491], ["C", "1a", 0.3727, 0.616, 0.2898], ["C", "1a", 0.3788, 0.7528, 0.8142], ["C", "1a", 0.4369, 0.2122, 0.0425], ["C", "1a", 0.4312, 0.1058, 0.5654], ["C", "1a", 0.4337, 0.9146, 0.4358], ["C", "1a", 0.6026, 0.1138, 0.4691], ["C", "1a", 0.6038, 0.9236, 0.3385], ["C", "1a", 0.6471, 0.5532, 0.6591], ["C", "1a", 0.6902, 0.0222, 0.3558], ["C", "1a", 0.8073, 0.1316, 0.7449], ["C", "1a", 0.8446, 0.3296, 0.7954], ["C", "1a", 0.8813, 0.3457, 0.1874], ["C", "1a", 0.8919, 0.4882, 0.2098], ["C", "1a", 0.952, 0.1959, 0.2636], ["C", "1a", 0.9779, 0.4814, 0.3061], ["P", "1a", 0.923, 0.0158, 0.2355], ["O", "1a", 0.6763, 0.6232, 0.9706], ["O", "1a", 0.7288, 0.837, 0.9886], ["O", "1a", 0.7701, 0.7816, 0.7832], ["N", "1a", 0.2007, 0.7691, 0.8874], ["N", "1a", 0.2951, 0.0879, 0.9252], ["N", "1a", 0.3304, 0.5373, 0.7855], ["N", "1a", 0.4573, 0.6154, 0.7526], ["N", "1a", 0.724, 0.7479, 0.9149], ["N", "1a", 0.7149, 0.2609, 0.6752], ["N", "1a", 0.7401, 0.3864, 0.7081], ["N", "1a", 0.8899, 0.1681, 0.8207], ["H", "1a", 0.0495, 0.606, 0.9161], ["H", "1a", 0.0902, 0.0753, 0.4205], ["H", "1a", 0.0944, 0.6094, 0.6296], ["H", "1a", 0.1194, 0.3262, 0.4548], ["H", "1a", 0.2139, 0.9989, 0.6244], ["H", "1a", 0.3006, 0.7944, 0.1208], ["H", "1a", 0.3373, 0.2456, 0.1449], ["H", "1a", 0.3659, 0.1755, 0.6543], ["H", "1a", 0.4061, 0.4538, 0.4776], ["H", "1a", 0.3677, 0.8376, 0.4222], ["H", "1a", 0.4642, 0.3215, 0.9767], ["H", "1a", 0.4524, 0.8354, 0.8027], ["H", "1a", 0.5089, 0.5515, 0.2216], ["H", "1a", 0.5683, 0.1211, 0.0559], ["H", "1a", 0.6432, 0.5548, 0.5547], ["H", "1a", 0.6685, 0.1896, 0.4848], ["H", "1a", 0.6683, 0.8552, 0.2485], ["H", "1a", 0.7232, 0.631, 0.6578], ["H", "1a", 0.8167, 0.3514, 0.1106], ["H", "1a", 0.8133, 0.0083, 0.7447], ["H", "1a", 0.8329, 0.604, 0.1518], ["H", "1a", 0.877, 0.4086, 0.8391], ["H", "1a", 0.8853, 0.853, 0.5291], ["H", "1a", 0.9891, 0.5919, 0.3221]], "relaxed_in": "r²SCAN+rVV10", "starting_structure": "a measured one from the Crystallography Open Database"}, "values": {"gap_slope_with_pressure_meV_per_GPa": -86.8, "gap_slope_with_log_volume_eV": 1.0, "least_direct_gap_slope_with_log_volume_eV": 1.27, "hydrostatic_bulk_modulus_GPa": 11.5}, "ground_state": {"method": "r²SCAN+rVV10", "program": "dft", "energy_above_hull_meV_per_atom": 346, "band_gap_eV": 3.59, "magnetic_order": "none"}, "notes_on_the_results": {"notes": ["With 2% less and more volume (steps of 0.02 in ln V), and the shape and atoms relaxed, the pressure changes by +0.25 and −0.21 GPa, which is a bulk modulus of 11.5 GPa. Each 1% of volume changes a by 0.63%, b by 0.23% and c by 0.33%, and the angles too.", "The r²SCAN+rVV10 gap changes by −21 meV when squeezed and by +19 meV when stretched, so dE/d ln V is 1.00 eV and dE/dP is −86.8 meV per GPa.", "The least direct gap changes by −28 meV when squeezed and by +23 meV when stretched, so its dE/d ln V is 1.27 eV and its dE/dP is −110.3 meV per GPa.", "A slope of under 1 eV in the volume is within the method's error, so even its sign is unsure.", "The remaining notes are on the crystal's structure and ground state.", "Its volume ends 5% smaller than in the measured structure from which it began. The calculation leaves out thermal and zero-point expansion."]}, "run_times": {"this_property": ["r²SCAN+rVV10 relaxation in a fixed cell, 11 runs (62 atoms, 80 k-points): from 60 s (1 step) to 5.9 min (12 steps) on 16 vCPUs (AMD EPYC), summing to 44 min.", "r²SCAN+rVV10 single point with band energies, 3 runs (62 atoms, 18 k-points, bands at 65 k-points): 42 to 53 s each on 16 vCPUs (AMD EPYC), summing to 2.4 min.", "Together these used 12 vCPU-hours."]}}